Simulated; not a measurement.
{"formula": "V3W4Cr", "space_group": "P4/mmm", "property": "plasma frequency and Fermi velocity", "method": {"name": "r²SCAN", "program": "The DFT code and BoltzTraP2 26.3.1", "known_error": "In our tests on 28 metals, its plasma frequencies missed the measured ones by 13% in the median and were mostly too high, most of all in the magnets Fe and FeSn, at 1.7 and 2.6 times the measured."}, "notes": ["BoltzTraP2 interpolated the bands from 1144 irreducible k-points. The sums over the Fermi surface are at 300 K, without spin–orbit coupling. The plasma frequency is Drude's, unscreened. All electrons are taken to have one mean free path λ, which isn't calculated. Correlations that make electrons heavier are left out.", "The remaining notes are on the crystal's structure and ground state.", "r²SCAN puts the magnetic metals Cr, Fe and Co too low in energy beside many of their compounds, so one that has been made can seem unstable, most of all where that element is among its competing phases."], "values": {"plasma_frequency_eV": 6.5, "rms_fermi_velocity_1e5_m_per_s": 6.71, "resistivity_times_mean_free_path_1e-16_ohm_m2": 8.65, "lowest_plasma_frequency_eV": 5.66, "highest_plasma_frequency_eV": 6.88, "resistivity_times_mean_free_path_along_best_axis_1e-16_ohm_m2": 7.7, "resistivity_times_mean_free_path_along_worst_axis_1e-16_ohm_m2": 11.5}, "structure": {"cell": {"a": 3.049, "c": 12.236}, "sites": [["V", "1a", 0, 0, 0], ["V", "2g", 0, 0, 0.2513], ["W", "2h", 0.5, 0.5, 0.1265], ["W", "2h", 0.5, 0.5, 0.3786], ["Cr", "1b", 0, 0, 0.5]], "relaxed_in": "r²SCAN", "starting_structure": "a calculated one from the Alexandria database"}, "ground_state": {"method": "r²SCAN", "program": "dft", "energy_above_hull_meV_per_atom": 42, "magnetic_order": "none"}, "notes_on_the_results": {"notes": ["The plasma frequency is 6.88 eV in the ab plane and 5.66 along c, with a root mean square of 6.50. On their own k-mesh, these sums have 0.51 states per eV and atom at the Fermi level.", "The resistivity times λ is 7.70 × 10⁻¹⁶ Ω m² in the ab plane and 11.5 along c, with a harmonic mean of 8.65."]}, "run_times": {"this_property": ["r²SCAN single point with band energies, 2 runs (8 atoms, 392 k-points): 22 s (bands at 84 k-points) and 23 s (bands at 180 k-points) on 4 vCPUs (Intel Xeon).", "r²SCAN single point with band energies, 5 runs (8 atoms, 392 k-points): from 11 s (bands at 320 k-points) to 35 s (bands at 1,144 k-points) on 16 vCPUs, summing to 80 s.", "BoltzTraP2, band interpolation and Boltzmann transport, 4 runs (8 atoms, 11 bands): from 9 s (84 irreducible k-points) to 18 s (1,144 irreducible k-points) on 4 vCPUs (AMD EPYC), summing to 50 s.", "Together these used 28 vCPU-minutes."]}}